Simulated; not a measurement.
{"formula": "KPdNpSe3", "space_group": "Cmcm", "property": "magnetic ground state among collinear orders", "method": {"name": "r²SCAN+rVV10", "program": "dft", "known_error": "On compounds of Ce, Yb and the actinides in our tests, it told rightly whether a magnet has a net moment or is an antiferromagnet in 29 of 41, and gave moments to 30 of 43 that have no magnetic order."}, "notes": ["The moments are spins alone, and a site's is that within a sphere whose radius is about 0.4 of its atom's shortest bond.", "A label such as Se1 counts that element's sites, in the structure's order.", "The values with spin–orbit coupling rest on a further run, with no atom moved and the spins started along c. All the others leave it out. A small change in an actinide's spin doesn't show that the coupling matters little.", "A partly filled 5f shell has several states in r²SCAN, and a calculation can end in one that is up to 0.1 eV per atom above the lowest, with another gap and another ranking of the magnetic orders.", "The moments on neptunium are the spins alone, without the orbital moment, which opposes the spin and is usually as large or larger. The real moments on neptunium, and their order, may be quite different, or they may vanish.", "r²SCAN puts the filled 5f levels of neptunium too high and the empty ones too low, which can close a gap.", "r²SCAN+rVV10 can give a metal moments that are too large, or that the real one lacks, and can choose the wrong order."], "caution": "Some of these results are doubtful; see the notes after them.", "structure": {"cell": {"a": 4.051, "b": 14.422, "c": 10.603}, "sites": [["K", "4c", 0, 0.2526, 0.25], ["Pd", "4c", 0, 0.5367, 0.25], ["Np", "4a", 0, 0, 0], ["Se", "4c", 0, 0.933, 0.25], ["Se", "8f", 0, 0.3665, 0.5516]], "relaxed_in": "r²SCAN+rVV10", "starting_structure": "a calculated one from the Alexandria database"}, "values": {"magnetic_order": "antiferromagnetic", "kind_of_order_is_decided_in_this_method": false, "net_moment_μB_per_formula_unit": 0.0, "site_moments_μB": {"Pd": [0.3, -0.3], "Np": [3.1, -3.1], "Se1": [0.12, -0.12], "Se2": [0.14, -0.14]}, "with_spin_orbit": {"sizes_of_spin_moments_μB": {"Pd": 0.17, "Np": 2.86}}, "without_it_on_the_same_k_points": {"sizes_of_spin_moments_μB": {"Pd": 0.24, "Np": 3.11}}, "list_of_orders": [{"order": "the ground state's order (spins opposed in none of the Np–Np pairs at 4.05 Å, none at 5.30 Å and all at 7.49 Å)", "energy_meV_per_magnetic_atom": -3.7}, {"order": "parallel spins on Np with Pd opposed", "energy_meV_per_magnetic_atom": 0}, {"order": "spins opposed in none of the Np–Np pairs at 4.05 Å, half at 5.30 Å and all at 7.49 Å", "energy_meV_per_magnetic_atom": 21}, {"order": "spins opposed in none of the Np–Np pairs at 4.05 Å, half at 5.30 Å and none at 7.49 Å", "energy_meV_per_magnetic_atom": 23}, {"order": "spins opposed in all of the Np–Np pairs at 4.05 Å, all at 5.30 Å and half at 7.49 Å", "energy_meV_per_magnetic_atom": 31}]}, "ground_state": {"method": "r²SCAN+rVV10", "program": "dft", "energy_above_hull_meV_per_atom": 57}, "notes_on_the_results": {"notes": ["By their coarse meshes of k-points, the list's energies can be several meV off.", "The magnetic order is undecided, since the lowest states are too close to rank with confidence. One of them has a net moment of 2.4 μB per formula unit, and the values are for another. Spins are parallel out to 6.67 Å, and opposed in all of the Np–Np pairs at 7.49 Å and in none at 8.10 Å. The spins form alternating (010) layers, 7.2 Å apart.", "This is the lowest state found from ten collinear starts. The list's distances and energies, per Np, are from rougher runs with fewer k-points, on the structure relaxed from parallel spins. With the full k-points, and relaxed only where that promised a gain, this state lies 3.4 meV per Np below the state whose large Np spins are parallel. Relaxing this order promised next to no gain, so its structure is the one to which the parallel start relaxed. The list leaves out further states, from +45 up.", "Spin–orbit coupling takes the ground state's density of states at the Fermi level from 0.42 to 0.55 per eV per atom."]}}